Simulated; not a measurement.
{"title": "Selective deposition: the packing of a layer of EtI [iodoethane] on bare Ru(0001)", "series": [{"series": "Selective deposition: a layer of EtI [iodoethane] on each surface", "what_changes": "the surface"}, {"series": "Selective deposition: a layer of each inhibitor on bare Ru(0001)", "what_changes": "the inhibitor"}], "layer": "a layer of C₂H₄ and I from EtI, held by C–Ru bonds", "equation": "EtI → C₂H₄* + I* + ½ H₂", "notation": "A star marks what is bound to the surface. The bonds to the face that are named or listed are only those of each molecule's largest fragment.", "method": {"slab": "The slab was cut from the bulk crystal, with 4 atomic layers. The lowest 2 are held at the bulk's places. Its pattern was then repeated in a wider cell. For this record DFT relaxed all but the 50 held atoms of the slab's 100 (Ru₁₀₀), in a periodic cell of 13.49 by 13.49 Å at 120° (1.57 nm²) that is 22.5 Å high.", "dft": "Plane-wave PAW DFT, with a cutoff of 510 eV (around which the plane waves fade out), a 2×2 mesh of k-points shifted from Γ by 0.5 and 0.5 of a step, Gaussian smearing of 0.2 eV and a dipole correction. Each gas is one molecule in a box, at the same cutoff. Structures were converged on r²SCAN+rVV10's own forces, nearly always to 0.04 eV/Å, and to 0.1 unless a doubt says otherwise, by our optimiser, in which a learned potential only chooses the next point. Each energy is then a single point with a search for lower electronic states, magnetic ones included. The values in optB88-vdW, rev-vdW-DF2 and RPBE are such single points on r²SCAN+rVV10's structures, and not those methods' own minima or saddles. RPBE has no dispersion term, so can put a state that dispersion binds, as it does a large adsorbed molecule, far too high.", "form": "Its form is the product of a first reaction on the clean face: scission of one of its C–H bonds, in whose relaxed product other bonds changed too (C–I parted). Our rule on r²SCAN+rVV10's rates picked it as the likeliest to last, of the forms that were calculated. The hydrogen that it leaves on the face is taken to go as H₂, with no barrier calculated. The fragment may well go on to lose more, which this layer leaves out.", "search": "Molecules were added one at a time, from 501 starts in all, which the potential PET-MAD (PET-MAD-S 1.6, learned from r²SCAN without spin), with D3(BJ) added, relaxed and ranked. The molecules could change their sites, and evenly spaced starts were tried too. The best were also annealed from 450 K with a second learned potential. At each listed coverage DFT took a few steps from the best few of each search, and relaxed the lowest. A lower packing may exist."}, "known_errors": ["This method's transition states missed our check against measurements: r²SCAN+rVV10 put 18 of 19, mostly of small molecules on silicon and metals, lower against the gas than experiments do, and was off by 0.38 eV on average (76% of their mean size, or 3.7 decades in a rate at 250 °C), and rev-vdW-DF2 by 0.30 eV (59%). A second check judged r²SCAN+rVV10's mean errors by pass marks that we fixed beforehand. Its measurements are mostly of small molecules, and its desorptions mostly of weakly bound ones, near 200 K. The 55 free-energy barriers to desorption from metals were 22% off, mostly too high, which passes, but is no better than guessing one value for all (rev-vdW-DF2 was 30% off, mostly too low, and misses). Without Au and Ag r²SCAN+rVV10's error is 32%, which would miss. The 31 on bare oxides and graphite were 18% off, which passes (rev-vdW-DF2 was 29% off, and misses). The 20 prefactors of desorption were 1.5 decades off, mostly too high, which only just passes, but is no better than guessing one value for all. The 16 free-energy barriers to a first reaction on metals were 26% off, mostly too low, which misses (rev-vdW-DF2 was 26% off, mostly too low, and misses). The 14 free-energy barriers to a layer's decomposition on metals were 51% off, mostly too high, which misses, and is no better than guessing one value for all (rev-vdW-DF2 was 50% off, and misses). The worst was four times too high, in a perfect layer that left its fragments no free site, and 3 more layers gave no value. The 10 chances that a precursor reacts at a collision were 4.2 decades off, too high in 8, which misses, and is no better than guessing one value for all (rev-vdW-DF2 was 4.0 decades off, too high in 8, and misses). About half of those references are our estimates from the dose that saturates a face, whereas the calculation is for its best site. The 12 chances that H₂ or CH₄ reacts at a collision with a metal were 1.6 decades off, too high in 12, which passes (rev-vdW-DF2 was 1.0 decades off, too high in 10, and passes). The 43 full layers' densities were 27% off, which misses. On metals the outcome was right for 42 of 43 molecules that react on heating, and 18 of 27 that leave whole, which misses. Another 5 of its slowest cases hadn't ended. No rate was checked for a precursor of Mo, Ru or Hf, on a native oxide, or for any precursor on a layer.", "Of 30 random early layers that were searched again, twice as hard and from another seed, 28 (nine on conductors) were compared in r²SCAN+rVV10, as the other two had since been given another form. The full layer's count changed in 10 (36%), by one molecule in seven and by two in three, so its density is rough. At the same coverage the mean energy of adding moved by 0.05 eV on average (4% of its mean size), either way. The first molecule's moved by over 0.1 eV in five, and by 0.69 eV (32%) at most.", "Every molecule takes one form, that of the first on the clean face, and counts only if it lies about as close to the face as that. Later reactions, such as further bonds to the face or cross-links, are left out, as are the barriers to adding each molecule. The cell holds a whole number of molecules, so the density comes in steps of 0.63 per nm². A real layer has disorder and gaps that so small a cell can't show.", "Energies are electronic ones, extrapolated to no smearing, with no zero-point, thermal or entropy terms and no spin–orbit coupling. They hold for this slab and coverage, and the slab's size wasn't varied for this case.", "These are calculated steps on ideal slabs, and no forecast of whether or where a film grows, even where the methods agree. A rule that we built on such steps called 22 of 50 published cases of selective deposition rightly (44%), where always saying “no selectivity” gets 25."], "doubts": ["Some of these results are doubtful; see the notes after them."], "coverages": {"about": "An energy of adding is the equation's, for each molecule that was added since the row before, and is negative where that is favourable. Heights are those of each molecule's top atom above the clean face's four highest heavy atoms. The hidden share and the widest opening (a circle's diameter) are of the molecules' van der Waals spheres, seen from straight above. The spacing is the mean distance to the nearest molecule's foot. Charges are Bader's, for each molecule's largest fragment. All but the energies are r²SCAN+rVV10's.", "in_order": [{"molecules": 0, "per_nm2": 0.0, "dipole_e_Å": 0.04, "work_function_eV": 5.14}, {"molecules": 1, "per_nm2": 0.6, "energy_of_adding_eV": {"r²SCAN+rVV10": -3.25, "rev-vdW-DF2": -2.88, "optB88-vdW": -2.7, "RPBE": -1.51}, "bonds_to_the_face": {"C–Ru": {"for_each_molecule": 4.0, "mean_Å": 2.27}}, "heights_Å": [2.6], "spacing_Å": 13.5, "hidden_share": 0.2, "widest_opening_Å": 9.2, "charge_e": -0.35, "dipole_e_Å": 0.5, "work_function_eV": 4.6}, {"molecules": 2, "per_nm2": 1.3, "bonds_to_the_face": {"C–Ru": {"for_each_molecule": 4.0, "mean_Å": 2.26}}, "heights_Å": [2.7, 2.7], "spacing_Å": 4.8, "hidden_share": 0.39, "widest_opening_Å": 6.1, "charge_e": -0.34, "dipole_e_Å": 0.72, "work_function_eV": 4.33}, {"molecules": 3, "per_nm2": 1.9, "bonds_to_the_face": {"C–Ru": {"for_each_molecule": 4.0, "mean_Å": 2.27}}, "heights_Å": [2.7, 2.7, 2.7], "spacing_Å": 4.7, "hidden_share": 0.59, "widest_opening_Å": 5.6, "charge_e": -0.36, "dipole_e_Å": 0.93, "work_function_eV": 4.05}, {"molecules": 4, "per_nm2": 2.5, "is": "the full layer", "bonds_to_the_face": {"C–Ru": {"for_each_molecule": 4.0, "mean_Å": 2.29}}, "heights_Å": [2.7, 2.7, 2.7, 2.8], "spacing_Å": 4.3, "hidden_share": 0.78, "widest_opening_Å": 2.9, "charge_e": -0.36, "dipole_e_Å": 1.01, "work_function_eV": 3.94}, {"molecules": 5, "per_nm2": 3.2, "is": "one more than the full layer", "bonds_to_the_face": {"C–Ru": {"for_each_molecule": 2.6, "mean_Å": 2.23}}, "heights_Å": [2.6, 2.7, 2.7, 2.7, 2.8], "spacing_Å": 4.0, "hidden_share": 0.92, "widest_opening_Å": 1.3, "charge_e": -0.31, "dipole_e_Å": 0.87, "work_function_eV": 4.09}]}, "full_layer": {"criterion": "By our own criterion the layer is full once further molecules would each gain over 1.9 eV less than the first, on average. That is, roughly and within bounds of our own, how much more weakly a molecule could bind and still be taken up and stay at 200 °C.", "molecules": 4, "per_nm2": 2.5, "count_by_each_method_among_the_listed_coverages": {"r²SCAN+rVV10": 4, "rev-vdW-DF2": 4, "optB88-vdW": 4, "RPBE": 4}}, "values": [{"quantity": "the energy of adding the first molecule", "eV": {"r²SCAN+rVV10": -3.25, "rev-vdW-DF2": -2.88, "optB88-vdW": -2.7, "RPBE": -1.51}, "agreement": "The slab's 3 methods with dispersion agree on the sign, and span 0.55 eV, or 17% of r²SCAN+rVV10's value. RPBE, without dispersion, has the same sign as r²SCAN+rVV10."}, {"quantity": "the mean energy of adding a molecule, up to the full layer", "eV": {"r²SCAN+rVV10": -3.12, "rev-vdW-DF2": -2.74, "optB88-vdW": -2.6, "RPBE": -1.25}, "agreement": "The slab's 3 methods with dispersion agree on the sign, and span 0.52 eV, or 17% of r²SCAN+rVV10's value. RPBE, without dispersion, has the same sign as r²SCAN+rVV10."}], "notes": ["On a 3×3 mesh of k-points, r²SCAN+rVV10 moves the first molecule's energy by +0.04 eV (1%).", "On a 3×3 mesh of k-points, r²SCAN+rVV10 moves the full layer's mean energy by +0.02 eV (1%)."], "structure": {"about": "The full layer as r²SCAN+rVV10 relaxed it, in Å, without the hydrogens on carbon. The vacuum lies along +z.", "cell_in_the_plane": [[13.49, 0.0], [-6.74, 11.68]], "molecules": ["C 12.22 0.90 14.54; C 13.38 0.13 14.11; I 8.09 6.21 14.57", "C 9.56 10.05 14.56; C 10.71 10.80 14.08; I 12.18 6.97 14.57", "C 2.68 3.15 14.54; C 1.48 3.83 14.08; I 6.73 2.28 14.57", "C 2.56 10.80 14.07; C 1.37 10.11 14.53; I 4.02 7.00 14.57"], "atoms_of_the_face_that_they_are_bonded_to": "Ru 12.16 0.79 12.41; Ru 9.46 0.77 12.30; Ru 6.74 0.78 12.28; Ru 4.03 0.76 12.29; Ru 1.33 0.76 12.29; Ru 8.10 3.09 12.30; Ru 5.39 3.10 12.30; Ru 2.70 3.10 12.42; Ru 0.00 3.13 12.30; Ru 9.44 5.43 12.31; Ru 6.76 5.46 12.30; Ru 4.06 5.45 12.29; Ru 1.35 5.42 12.29; Ru -1.36 5.43 12.30; Ru 8.08 7.78 12.31; Ru 5.38 7.79 12.29; Ru 2.70 7.76 12.29; Ru 0.01 7.77 12.29; Ru -2.68 7.77 12.28; Ru 6.73 10.12 12.30; Ru 4.03 10.12 12.29; Ru 1.33 10.11 12.41; Ru -1.36 10.13 12.30; Ru -4.04 10.11 12.43"}, "notes_on_the_results": {"doubts": ["A lone molecule's first product reacted further as DFT relaxed it, and the layer is of what it became. In a crowded layer that might not happen."]}, "run_times": ["search for a layer's packing with the learned potential PET-MAD and D3(BJ), 6 runs (107 to 142 atoms): 241 to 571 s each on 32 vCPUs (AMD EPYC).", "r²SCAN+rVV10 relaxation, with the learned potential PET-MAD choosing the steps, 3 runs (100 to 121 atoms): 48 to 470 s each on 16 vCPUs (AMD EPYC, Intel Xeon).", "r²SCAN+rVV10 single point, with a search for lower electronic states, 8 runs (100 to 135 atoms): 842 to 1,873 s each on 16 vCPUs (AMD EPYC).", "anneals by molecular dynamics, and relaxations with a learned potential, and not DFT, 5 runs (107 to 135 atoms): 132 to 189 s each on one shared H100.", "r²SCAN+rVV10 start of a relaxation, with the learned potential PET-MAD choosing the steps, 25 runs (107 to 135 atoms): 136 to 1,265 s each on 16 vCPUs (AMD EPYC, Intel Xeon).", "r²SCAN+rVV10 relaxation of a molecule in the DFT code, with the learned potential PET-MAD choosing the steps, 2 runs (2 to 8 atoms): 13 to 34 s each on 8 vCPUs (AMD EPYC).", "r²SCAN+rVV10 single point of a molecule in the DFT code, with a search for lower electronic states, 2 runs (2 to 8 atoms): 14 to 34 s each on 8 vCPUs (AMD EPYC).", "search for a layer's weakest molecule with the learned potential PET-MAD and D3(BJ) (128 atoms): 34 s on 16 vCPUs (Intel Xeon).", "rev-vdW-DF2 single point, with a search for lower electronic states, 7 runs (100 to 135 atoms): 397 to 1,504 s each on 16 vCPUs (AMD EPYC, Intel Xeon).", "optB88-vdW single point, with a search for lower electronic states, 7 runs (100 to 135 atoms): 598 to 1,776 s each on 16 vCPUs (Intel Xeon).", "RPBE single point, with a search for lower electronic states, 7 runs (100 to 135 atoms): 379 to 1,970 s each on 16 vCPUs (AMD EPYC, Intel Xeon).", "rev-vdW-DF2 single point of a molecule in the DFT code, with a search for lower electronic states, 2 runs (2 to 8 atoms): 14 to 21 s each on 8 vCPUs (AMD EPYC).", "optB88-vdW single point of a molecule in the DFT code, with a search for lower electronic states, 2 runs (2 to 8 atoms): 14 to 20 s each on 8 vCPUs (AMD EPYC).", "RPBE single point of a molecule in the DFT code, with a search for lower electronic states, 2 runs (2 to 8 atoms): 7 to 12 s each on 8 vCPUs (AMD EPYC).", "r²SCAN+rVV10 single point, with a search for lower electronic states, 3 runs (100 to 128 atoms): 641 to 745 s each on 32 vCPUs (AMD EPYC)."]}